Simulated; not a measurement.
{"defect": "a vacancy of Si", "place": "2.8 Å into the 4H-SiC from interface 1, 4H-SiC(1-100) under SiO₂", "stack": "SiO₂ on 4H-SiC(1-100)", "series": ["the Si vacancy in a stack of SiO₂ on 4H-SiC(1-100), by its depth at interface 1, 4H-SiC(1-100) under SiO₂"], "model": "The clean cell has 265 atoms and is 12.3 × 10.1 Å in the plane. It repeats 13 Å of 4H-SiC and 12 Å of amorphous SiO₂, with no vacuum. In the plane the 4H-SiC has r²SCAN's lattice constant (a = 3.078 Å). The film is one small, fully bonded network of about 2.2 g/cm³, which stands in for the glass. Interface 1 has seven Si–O, four C–Si and three C–O bonds to the film. Interface 2 has seven Si–O, five C–Si and two C–O bonds to the film. The cell is one of 48 networks that were annealed by switching bonds under a model of springs, with four H atoms on chosen sorts of site. The learned potential PET-MAD relaxed the lowest, and r²SCAN chose among eight for a low energy, a clean gap, a small field in the channel and a usual density. The cell was aged until 47 anneals and pushes with PET-MAD proposed nothing that r²SCAN put 0.01 eV lower. r²SCAN then relaxed its atoms and its period. A real interface has many local structures, and this is only one.", "method": "Plane-wave PAW DFT in our DFT code, with waves that fade out about a cutoff of 510 eV and end at 561, the one k-point (¼, ¼, ¼) and 0.01 eV of Gaussian smearing. The meta-GGA r²SCAN and the screened hybrid HSE06 each relaxed all the atoms, at a fixed lattice. The learned potential PET-MAD, which knows no charge, relaxed 80 starts near this site and proposed 25 forms. Rough neutral single points, and then the relaxed states' orbitals, suggested which charges could be stable with the Fermi level between about -0.2 and 3.4 eV on HSE06's scale below. No charge past ±4 was tried, nor past ±2 in a cell that differs from the clean one only by an O atom or an added H. r²SCAN relaxed the likeliest forms, and some that were built by rule, with the charge +4, +2, +1, 0, −1, −2, −3 or −4. In each charge that it held, it also relaxed any new form among the lowest two that another learned potential found from those forms and 32 or more distortions. That search had two rounds, whose starts and forms are counted together, repeats included. The second had more and other distortions, and handed up to twice as many forms to r²SCAN. HSE06 relaxed the lowest of them and further starts, with the charge +2, +1, 0, −1, −2, −3 or −4. Each charge's lowest state was then solved again, in every functional, with a free spin and a search for lower electronic states. A charge counts only if it stays at the defect. Its periodic images are removed by this study's own solution of Komsa and Pasquarello's model, with a Gaussian charge and a fitted dipole between layers of calculated permittivity, lined up at the far atoms. As a check, HSE06 relaxed each state again in a cell of twice the area, without that search. A layer's band edges are calculated apart, in the same functional on a k-mesh, and lined up by the potential at its inner atoms. They are the bulk material's, and lack a thin layer's confinement, though a monolayer's are those of the lone sheet. A crystal's have r²SCAN's shift from spin–orbit coupling, which nothing else has, and a glass's lie in the tails of its bands. No energy has vibrations or temperature.", "known_errors": "Against 10 measured levels of dangling bonds at Si and SiC under SiO₂, HSE06 was 0.58 eV off on average (28% of the gap). That failed our check, as it did no better between like cases than predicting no change. On Si its +1/0 levels were on average 0.31 eV too low (28%), and its 0/−1 levels 0.13 eV too high (12%). On SiC those of a C adatom over a second-layer C, which may not be the measured centre, were 2.01 eV too high (62%). On the hollow site, which was tried afterwards, its +1/0 level was 0.43 eV too low (13%), and its 0/−1 level 0.92 eV too high (28%). Against 46 measured levels of main-group defects in bulk crystals, placed in the middle of such stacks' channels, HSE06 gave a value for 43, and was 0.13 eV off on average (7% of the gap). That missed our marks, but beat predicting no change between like cases. Against 24 measured levels of transition metals placed likewise, HSE06 was 0.18 eV off on average (13% of the gap). That passed our check. Against 9 measured levels in insulators, which are less surely assigned, HSE06 gave a value for 7, and was 0.54 eV off on average (8% of the insulator's calculated gap), mostly too low. That missed our marks, but beat predicting no change between like cases. Against 36 measured valence offsets at insulators, HSE06 was 0.73 eV off on average (36% of their size), mostly too low. That missed our marks, but beat predicting no change between like cases. HSE06's isotropic hyperfine couplings were a median of 22% from 9 measured ones. That missed our marks, but beat predicting no change between like cases. A 4×4 k-mesh moved r²SCAN's formation energies of seven defects by up to 0.03 eV (about 1%) in a stack on Si that is 12 Å wide, and a Si vacancy's by 0.18 eV (about 5%) in one of 11 Å. The search for forms had one round unless the method says two, and it can miss a lower one, above all in a glass. After one round, a harder search put some charge over 0.1 eV lower in r²SCAN in 18 of 70 random defects, by 0.55 eV on average (19% of those formation energies) and up to 1.3. After two, a third round did so in 8 of 50 others, by 0.47 eV on average (23% of those formation energies) and up to 1.0. A state with fewer than two unpaired electrons had our DFT code's light search for lower electronic states, and its standard one lowered none of 180 such states. In 139 defects, VASP's r²SCAN levels on the same structures differed by 0.02 eV on average (0.8% of the first layer's HSE06 gap).", "notes": ["In HSE06's charge +2, +1 and 0 a neighbouring C has moved into the vacant site and left its own, which makes another defect. So a level between such a charge and another joins two different defects.", "At a level outside the gap of 4H-SiC, one of the two charges would in time give its carrier to those bands. It stays at the defect here, since this thin cell's gap is wider or its own atoms hold it."], "conventions": "Edges, levels and orbitals count from each functional's own valence edge of 4H-SiC, where that layer comes nearest to the defect. A formation energy has the Fermi level there, and exchanges atoms with Si. A solid element has its r²SCAN structure, a dense k-mesh, and no spin unless it's Cr, Mn, Fe, Co or Ni. Atoms keep their numbers in the clean stack. The near atoms' places count from the defect's centre, with z across the layers. Each is at its periodic image nearest that, so a bond may cross the cell's edge. An IAO charge is an atom's charge in our DFT code's intrinsic atomic orbitals. A distortion includes any shift of whole layers against each other, which so small a cell can exaggerate.", "the_site_in_the_clean_stack_in_HSE06": {"atoms": [{"atom": "Si121", "bonds_angstrom": ["C 1.889", "C 1.896", "C 1.904", "C 1.909"], "bond_angles_degrees": [107.6, 109.1, 109.9, 110.0, 110.1, 110.2], "iao_charge": 1.04}], "distances_between_its_neighbours_angstrom": [3.05, 3.11, 3.11, 3.11, 3.11, 3.12]}, "band_edges_eV": {"HSE06": {"4H-SiC": {"valence": 0.0, "conduction": 3.13}, "amorphous SiO₂": {"valence": -2.15, "conduction": 5.32}}, "HISS": {"4H-SiC": {"valence": 0.0, "conduction": 3.67}, "amorphous SiO₂": {"valence": -2.49, "conduction": 6.06}}, "TASK": {"4H-SiC": {"valence": 0.0, "conduction": 2.96}, "amorphous SiO₂": {"valence": -1.96, "conduction": 6.54}}, "r²SCAN": {"4H-SiC": {"valence": 0.0, "conduction": 2.6}, "amorphous SiO₂": {"valence": -1.73, "conduction": 4.63}}, "G₀W₀ from HSE06, in the bulk crystal, on HSE06's scale, with no like correction to the defect's levels": {"known_error": "G₀W₀'s edges aren't shown to be better than the hybrids'. It has no vertex terms or vibrations, its gap of Si is 1.41 eV, or 26% over the 1.12 measured at room temperature, and a start from r²SCAN made seven crystals' gaps 6 to 15% narrower.", "4H-SiC": {"valence": -0.68, "conduction": 3.01}}}, "lowest held charges as the Fermi level rises through the gap of 4H-SiC": {"HSE06": ["+2", "+1", "−1", "−2", "−3"], "HISS": ["+2", "+1", "−1", "−2", "−3"], "TASK": ["+2", "+1", "−1", "−2", "−3"], "r²SCAN": ["+2", "+1", "−1", "−2", "−3"]}, "charge_transition_levels": [{"charges": "+2/+1", "eV": {"HSE06": 1.15, "HISS": 1.32, "TASK": 0.91, "r²SCAN": 0.78}, "against 4H-SiC": {"in the gap": ["HSE06", "HISS", "TASK", "r²SCAN"]}, "in_HSE06": {"both_charges_can_be_the_lowest": true, "mass_weighted_distortion_angstrom_root_u": 0.9, "from the edges of 4H-SiC, eV": {"over_valence": 1.15, "under_conduction": 1.98}, "from the edges of amorphous SiO₂, eV": {"over_valence": 3.31, "under_conduction": 4.17}, "at the fixed atoms of charge +2": {"vertical_level_eV": 1.55, "relaxation_energy_eV": 0.4}, "at the fixed atoms of charge +1": {"vertical_level_eV": 0.74, "relaxation_energy_eV": 0.41}, "eV in a cell of twice the area": 1.16}}, {"charges": "+1/0", "eV": {"HSE06": 2.07, "HISS": 2.38, "TASK": 1.88, "r²SCAN": 1.66}, "against 4H-SiC": {"in the gap": ["HSE06", "HISS", "TASK", "r²SCAN"]}, "in_HSE06": {"both_charges_can_be_the_lowest": false, "mass_weighted_distortion_angstrom_root_u": 1.8, "from the edges of 4H-SiC, eV": {"over_valence": 2.07, "under_conduction": 1.07}, "from the edges of amorphous SiO₂, eV": {"over_valence": 4.22, "under_conduction": 3.25}, "at the fixed atoms of charge +1": {"vertical_level_eV": 2.61, "relaxation_energy_eV": 0.55}, "at the fixed atoms of charge 0": {"vertical_level_eV": 1.5, "relaxation_energy_eV": 0.56}, "eV in a cell of twice the area": 2.09}}, {"charges": "+1/−1", "eV": {"HSE06": 2.0, "HISS": 2.12, "TASK": 1.37, "r²SCAN": 1.37}, "against 4H-SiC": {"in the gap": ["HSE06", "HISS", "TASK", "r²SCAN"]}, "in_HSE06": {"both_charges_can_be_the_lowest": true, "mass_weighted_distortion_angstrom_root_u": 9.8, "note": "The two charges differ in their bonds, so the distortion and any relaxation energy include that rebonding, which may have a barrier.", "from the edges of 4H-SiC, eV": {"over_valence": 2.0, "under_conduction": 1.14}, "from the edges of amorphous SiO₂, eV": {"over_valence": 4.15, "under_conduction": 3.32}, "eV in a cell of twice the area": 2.0}}, {"charges": "0/−1", "eV": {"HSE06": 1.93, "HISS": 1.85, "TASK": 0.85, "r²SCAN": 1.07}, "against 4H-SiC": {"in the gap": ["HSE06", "HISS", "TASK", "r²SCAN"]}, "in_HSE06": {"both_charges_can_be_the_lowest": false, "mass_weighted_distortion_angstrom_root_u": 10.1, "note": "The two charges differ in their bonds, so the distortion and any relaxation energy include that rebonding, which may have a barrier.", "from the edges of 4H-SiC, eV": {"over_valence": 1.93, "under_conduction": 1.21}, "from the edges of amorphous SiO₂, eV": {"over_valence": 4.08, "under_conduction": 3.39}, "at the fixed atoms of charge 0": {"vertical_level_eV": 3.14, "relaxation_energy_eV": 1.21}, "at the fixed atoms of charge −1": {"vertical_level_eV": 1.03, "relaxation_energy_eV": 0.9}, "eV in a cell of twice the area": 1.91}}, {"charges": "−1/−2", "eV": {"HSE06": 2.28, "HISS": 2.74, "TASK": 1.87, "r²SCAN": 1.88}, "against 4H-SiC": {"in the gap": ["HSE06", "HISS", "TASK", "r²SCAN"]}, "in_HSE06": {"both_charges_can_be_the_lowest": true, "mass_weighted_distortion_angstrom_root_u": 1.4, "from the edges of 4H-SiC, eV": {"over_valence": 2.28, "under_conduction": 0.86}, "from the edges of amorphous SiO₂, eV": {"over_valence": 4.43, "under_conduction": 3.04}, "at the fixed atoms of charge −1": {"vertical_level_eV": 2.74, "relaxation_energy_eV": 0.47}, "at the fixed atoms of charge −2": {"vertical_level_eV": 1.86, "relaxation_energy_eV": 0.41}, "eV in a cell of twice the area": 2.32}}, {"charges": "−2/−3", "eV": {"HSE06": 2.89, "HISS": 3.32, "TASK": 2.54, "r²SCAN": 2.53}, "against 4H-SiC": {"in the gap": ["HSE06", "HISS", "TASK", "r²SCAN"]}, "in_HSE06": {"both_charges_can_be_the_lowest": true, "mass_weighted_distortion_angstrom_root_u": 0.9, "from the edges of 4H-SiC, eV": {"over_valence": 2.89, "under_conduction": 0.24}, "from the edges of amorphous SiO₂, eV": {"over_valence": 5.05, "under_conduction": 2.43}, "at the fixed atoms of charge −2": {"vertical_level_eV": 3.26, "relaxation_energy_eV": 0.37}, "at the fixed atoms of charge −3": {"vertical_level_eV": 2.55, "relaxation_energy_eV": 0.34}, "eV in a cell of twice the area": 2.91}}, {"charges": "−3/−4", "eV": {"HSE06": 3.52, "HISS": 4.03, "TASK": 3.2, "r²SCAN": 3.13}, "against 4H-SiC": {"over the conduction edge": ["HSE06", "HISS", "TASK", "r²SCAN"]}, "in_HSE06": {"both_charges_can_be_the_lowest": true, "mass_weighted_distortion_angstrom_root_u": 0.9, "from the edges of 4H-SiC, eV": {"over_valence": 3.52, "under_conduction": -0.38}, "from the edges of amorphous SiO₂, eV": {"over_valence": 5.67, "under_conduction": 1.8}, "at the fixed atoms of charge −3": {"vertical_level_eV": 3.96, "relaxation_energy_eV": 0.44}, "at the fixed atoms of charge −4": {"vertical_level_eV": 3.09, "relaxation_energy_eV": 0.42}, "eV in a cell of twice the area": 3.46}}], "U = E(q+1) + E(q−1) − 2E(q), in eV, by q": {"+1": {"HSE06": 0.91, "HISS": 1.07, "TASK": 0.97, "r²SCAN": 0.88}, "0": {"HSE06": -0.14, "HISS": -0.53, "TASK": -1.03, "r²SCAN": -0.59}, "−1": {"HSE06": 0.35, "HISS": 0.89, "TASK": 1.02, "r²SCAN": 0.81}, "−2": {"HSE06": 0.62, "HISS": 0.58, "TASK": 0.67, "r²SCAN": 0.66}, "−3": {"HSE06": 0.63, "HISS": 0.71, "TASK": 0.66, "r²SCAN": 0.6}}, "charge_states": [{"charge": "+2", "formation_energy_eV": {"HSE06": 4.27, "HISS": 4.35, "r²SCAN": 4.98}, "in_HSE06": {"net_spin_moment_mu_B": 0, "atoms": [{"atom": "C120", "bonds_angstrom": {"C111": 1.517, "Si95": 1.967, "Si118": 1.976, "Si126": 1.978}, "bond_angles_degrees": [100.3, 102.9, 103.0, 103.2, 122.1, 122.1], "iao_charge": -0.71, "iao_charge_in_the_clean_stack": -1.05}, {"atom": "C111", "bonds_angstrom": {"C140": 1.511, "C120": 1.517, "C123": 1.546}, "bond_angles_degrees": [118.7, 119.6, 119.7], "iao_charge": 0.17, "iao_charge_in_the_clean_stack": -1.05}, {"atom": "C123", "bonds_angstrom": {"C111": 1.546, "Si114": 1.958, "Si137": 2.008, "Si105": 2.013}, "bond_angles_degrees": [99.6, 105.3, 107.2, 108.4, 110.5, 124.4], "iao_charge": -0.73, "iao_charge_in_the_clean_stack": -1.05}, {"atom": "C140", "bonds_angstrom": {"C111": 1.511, "Si139": 1.946, "Si153": 1.948, "Si158": 2.013}, "bond_angles_degrees": [101.6, 103.1, 105.4, 105.7, 119.4, 120.1], "iao_charge": -0.77, "iao_charge_in_the_clean_stack": -1.11}, {"atom": "Si89", "bonds_angstrom": {"C80": 1.845, "C79": 1.851, "C90": 1.87}, "bond_angles_degrees": [108.6, 113.4, 113.6], "iao_charge": 0.87, "iao_charge_in_the_clean_stack": 1.05}, {"atom": "Si109", "bonds_angstrom": {"C101": 1.84, "C130": 1.846, "C98": 1.854}, "bond_angles_degrees": [108.4, 113.4, 114.6], "iao_charge": 0.91, "iao_charge_in_the_clean_stack": 1.06}, {"atom": "Si122", "bonds_angstrom": {"C112": 1.849, "C147": 1.874, "C124": 1.887}, "bond_angles_degrees": [110.1, 110.6, 111.1], "iao_charge": 0.82, "iao_charge_in_the_clean_stack": 1.06}], "distances_across_the_defect_angstrom": {"C111–C140": 1.51, "C120–C111": 1.52, "C111–C123": 1.55, "C120–C140": 2.62, "C123–C140": 2.63, "C120–C123": 2.65}, "new_bonds_angstrom": {"C111–C120": 1.52, "C111–C123": 1.55, "C111–C140": 1.51}, "broken_bonds_angstrom": {"Si89–C111": 3.63, "Si109–C111": 3.63, "C111–Si122": 3.55}, "largest_move_of_a_host_atom_angstrom": {"within 5 Å": 2.41, "beyond": 0.16}, "localised_orbitals": [{"eV": 1.45, "spin": "both", "filling": 0.0, "share_on_the_near_atoms": 0.78, "largest_shares": {"C111": 0.34, "C140": 0.07, "C120": 0.06}}, {"eV": 2.09, "spin": "both", "filling": 0.0, "share_on_the_near_atoms": 0.53, "largest_shares": {"Si109": 0.24, "Si89": 0.14, "Si122": 0.08, "C90": 0.04}}, {"eV": 2.37, "spin": "both", "filling": 0.0, "share_on_the_near_atoms": 0.55, "largest_shares": {"Si122": 0.2, "Si89": 0.18, "Si109": 0.07, "C79": 0.05}}], "included_correction_for_periodic_images_eV": 0.36, "near_atoms_angstrom": {"C111": [-0.42, 0.15, 0.24], "C120": [-1.36, -0.52, -0.74], "C140": [-0.08, -0.53, 1.54], "C123": [-0.11, 1.66, 0.09], "Si153": [1.53, -0.01, 2.51], "Si105": [1.45, 2.4, -0.94], "Si139": [-0.05, -2.47, 1.65], "Si95": [-1.49, 0.03, -2.62], "Si118": [-1.53, -2.49, -0.85], "Si114": [-1.58, 2.5, -0.9], "Si126": [-3.1, 0.03, 0.01], "Si122": [3.1, -0.09, -0.15], "Si158": [-1.61, 0.06, 2.71], "Si137": [-0.03, 2.54, 1.89], "Si89": [1.6, -0.03, -2.77], "Si109": [1.59, -2.62, -0.96], "C147": [3.02, -0.71, 1.62], "C124": [3.03, 1.8, -0.19], "C130": [1.52, -3.12, 0.81], "C79": [0.03, -0.66, -3.52], "C98": [0.0, -3.13, -1.78], "C90": [1.52, 1.84, -2.71], "C112": [4.64, -0.68, -0.99], "C80": [3.11, -0.67, -3.61], "C101": [3.11, -3.19, -1.83]}}, "change of HSE06's formation energy in a cell of twice the area, eV": 0.0, "higher_forms_without_the_electronic_search": {"r²SCAN": [{"eV_higher": 0.12, "net_spin_moment_mu_B": 0, "new_bonds_angstrom": {"C111–C120": 1.53, "C120–C123": 1.55, "C120–C140": 1.53}, "broken_bonds_angstrom": {"Si95–C120": 3.6, "Si118–C120": 3.62, "C120–Si126": 3.54}}, {"eV_higher": 0.38, "net_spin_moment_mu_B": 0, "new_bonds_angstrom": {"C111–C123": 1.53, "C120–C123": 1.52, "C123–C140": 1.54}, "broken_bonds_angstrom": {"Si105–C123": 3.51, "Si114–C123": 3.54, "C123–Si137": 3.74}}, {"eV_higher": 0.43, "net_spin_moment_mu_B": 0, "new_bonds_angstrom": {"C111–C140": 1.52, "C120–C140": 1.52, "C123–C140": 1.56}, "broken_bonds_angstrom": {"Si139–C140": 3.51, "C140–Si153": 3.5, "C140–Si158": 3.76}}]}}, {"charge": "+1", "formation_energy_eV": {"HSE06": 5.43, "HISS": 5.67, "r²SCAN": 5.76}, "in_HSE06": {"net_spin_moment_mu_B": 1, "atoms": [{"atom": "C120", "bonds_angstrom": {"C111": 1.574, "Si126": 1.912, "Si95": 1.929, "Si118": 1.94}, "bond_angles_degrees": [101.1, 103.4, 104.8, 105.2, 120.0, 120.5], "iao_charge": -0.75, "iao_charge_in_the_clean_stack": -1.05}, {"atom": "C111", "bonds_angstrom": {"C140": 1.571, "C120": 1.574, "C123": 1.584}, "bond_angles_degrees": [118.5, 118.8, 119.4], "iao_charge": -0.05, "iao_charge_in_the_clean_stack": -1.05}, {"atom": "C123", "bonds_angstrom": {"C111": 1.584, "Si114": 1.927, "Si105": 1.966, "Si137": 1.974}, "bond_angles_degrees": [101.4, 106.8, 107.1, 107.8, 109.5, 123.1], "iao_charge": -0.74, "iao_charge_in_the_clean_stack": -1.05}, {"atom": "C140", "bonds_angstrom": {"C111": 1.571, "Si153": 1.912, "Si139": 1.913, "Si158": 1.932}, "bond_angles_degrees": [102.4, 103.5, 107.8, 107.9, 116.7, 118.1], "iao_charge": -0.81, "iao_charge_in_the_clean_stack": -1.11}, {"atom": "Si89", "bonds_angstrom": {"C80": 1.854, "C79": 1.86, "C90": 1.877}, "bond_angles_degrees": [107.8, 112.4, 112.6], "iao_charge": 0.86, "iao_charge_in_the_clean_stack": 1.05}, {"atom": "Si109", "bonds_angstrom": {"C101": 1.845, "C130": 1.847, "C98": 1.855}, "bond_angles_degrees": [108.1, 113.0, 114.3], "iao_charge": 0.92, "iao_charge_in_the_clean_stack": 1.06}, {"atom": "Si122", "bonds_angstrom": {"C112": 1.85, "C147": 1.876, "C124": 1.888}, "bond_angles_degrees": [109.7, 110.5, 110.6], "iao_charge": 0.83, "iao_charge_in_the_clean_stack": 1.06}], "distances_across_the_defect_angstrom": {"C111–C140": 1.57, "C120–C111": 1.57, "C111–C123": 1.58, "C120–C140": 2.7, "C123–C140": 2.72, "C120–C123": 2.73}, "new_bonds_angstrom": {"C111–C120": 1.57, "C111–C123": 1.58, "C111–C140": 1.57}, "broken_bonds_angstrom": {"Si89–C111": 3.59, "Si109–C111": 3.61, "C111–Si122": 3.52}, "largest_move_of_a_host_atom_angstrom": {"within 5 Å": 2.39, "beyond": 0.17}, "hirshfeld_spins": {"C111": 0.49}, "hyperfine_couplings_MHz": [{"atom": "C111", "isotope": "C-13", "isotropic": 124.7, "principal_values": [59.9, 60.0, 254.1]}, {"atom": "Si158", "isotope": "Si-29", "isotropic": -103.2, "principal_values": [-111.8, -99.1, -98.7]}, {"atom": "Si126", "isotope": "Si-29", "isotropic": -82.2, "principal_values": [-91.2, -78.5, -76.9]}, {"atom": "C123", "isotope": "C-13", "isotropic": -24.4, "principal_values": [-26.5, -24.6, -22.1]}], "localised_orbitals": [{"eV": 0.87, "spin": "up", "filling": 1.0, "share_on_the_near_atoms": 0.79, "largest_shares": {"C111": 0.36, "C120": 0.07, "C140": 0.07, "C123": 0.06}}, {"eV": 2.45, "spin": "up", "filling": 0.0, "share_on_the_near_atoms": 0.52, "largest_shares": {"Si109": 0.25, "Si89": 0.14, "Si122": 0.09, "C90": 0.04}}, {"eV": 2.45, "spin": "down", "filling": 0.0, "share_on_the_near_atoms": 0.52, "largest_shares": {"Si109": 0.25, "Si89": 0.12, "Si122": 0.09, "C90": 0.04}}, {"eV": 2.71, "spin": "down", "filling": 0.0, "share_on_the_near_atoms": 0.57, "largest_shares": {"Si89": 0.17, "Si122": 0.16, "C111": 0.06, "Si109": 0.06}}], "included_correction_for_periodic_images_eV": 0.08, "near_atoms_angstrom": {"C111": [-0.4, 0.16, 0.23], "C120": [-1.41, -0.53, -0.76], "C140": [-0.1, -0.54, 1.61], "C123": [-0.1, 1.7, 0.08], "Si153": [1.51, -0.03, 2.49], "Si105": [1.44, 2.4, -0.93], "Si139": [-0.05, -2.45, 1.66], "Si95": [-1.48, 0.02, -2.6], "Si118": [-1.53, -2.47, -0.85], "Si114": [-1.57, 2.5, -0.88], "Si126": [-3.08, 0.02, -0.01], "Si122": [3.09, -0.09, -0.16], "Si158": [-1.58, 0.04, 2.7], "Si137": [-0.04, 2.55, 1.86], "Si89": [1.6, -0.04, -2.75], "Si109": [1.59, -2.61, -0.97], "C147": [3.02, -0.71, 1.61], "C124": [3.04, 1.8, -0.2], "C130": [1.52, -3.12, 0.8], "C79": [0.03, -0.66, -3.52], "C98": [0.0, -3.13, -1.78], "C90": [1.53, 1.83, -2.71], "C112": [4.63, -0.69, -1.0], "C101": [3.11, -3.19, -1.83], "C80": [3.12, -0.68, -3.61]}}, "change of HSE06's formation energy in a cell of twice the area, eV": 0.0, "higher_forms_without_the_electronic_search": {"r²SCAN": [{"eV_higher": 0.11, "net_spin_moment_mu_B": 1, "new_bonds_angstrom": {"C111–C120": 1.59, "C120–C123": 1.59, "C120–C140": 1.58}, "broken_bonds_angstrom": {"Si95–C120": 3.56, "Si118–C120": 3.59, "C120–Si126": 3.52}}, {"eV_higher": 0.29, "net_spin_moment_mu_B": 1, "new_bonds_angstrom": {"C111–C123": 1.58, "C120–C123": 1.58, "C123–C140": 1.59}, "broken_bonds_angstrom": {"Si105–C123": 3.48, "Si114–C123": 3.52, "C123–Si137": 3.7}}, {"eV_higher": 0.38, "net_spin_moment_mu_B": 1, "new_bonds_angstrom": {"C111–C140": 1.59, "C120–C140": 1.58, "C123–C140": 1.59}, "broken_bonds_angstrom": {"Si139–C140": 3.48, "C140–Si153": 3.45, "C140–Si158": 3.69}}]}}, {"charge": "0", "formation_energy_eV": {"HSE06": 7.49, "HISS": 8.05, "r²SCAN": 7.43}, "in_HSE06": {"net_spin_moment_mu_B": 2, "atoms": [{"atom": "C120", "bonds_angstrom": {"C111": 1.57, "Si126": 1.911, "Si95": 1.926, "Si118": 1.944}, "bond_angles_degrees": [101.5, 103.6, 105.1, 105.6, 119.1, 120.2], "iao_charge": -0.75, "iao_charge_in_the_clean_stack": -1.05}, {"atom": "C111", "bonds_angstrom": {"C120": 1.57, "C140": 1.573, "C123": 1.586}, "bond_angles_degrees": [118.2, 119.0, 119.3], "iao_charge": -0.04, "iao_charge_in_the_clean_stack": -1.05}, {"atom": "C123", "bonds_angstrom": {"C111": 1.586, "Si114": 1.924, "Si137": 1.97, "Si105": 1.987}, "bond_angles_degrees": [101.1, 106.8, 106.8, 107.8, 109.2, 123.8], "iao_charge": -0.74, "iao_charge_in_the_clean_stack": -1.05}, {"atom": "C140", "bonds_angstrom": {"C111": 1.573, "Si153": 1.907, "Si139": 1.921, "Si158": 1.927}, "bond_angles_degrees": [102.4, 103.3, 108.2, 108.7, 115.6, 118.4], "iao_charge": -0.81, "iao_charge_in_the_clean_stack": -1.11}, {"atom": "Si109", "bonds_angstrom": {"C130": 1.864, "C101": 1.878, "C98": 1.885}, "bond_angles_degrees": [106.8, 111.6, 112.7], "iao_charge": 0.72, "iao_charge_in_the_clean_stack": 1.06}, {"atom": "Si89", "bonds_angstrom": {"C80": 1.883, "C90": 1.885, "C79": 1.919}, "bond_angles_degrees": [104.7, 106.7, 112.8], "iao_charge": 0.77, "iao_charge_in_the_clean_stack": 1.05}, {"atom": "Si122", "bonds_angstrom": {"C112": 1.881, "C124": 1.919, "C147": 1.941}, "bond_angles_degrees": [104.5, 105.4, 107.5], "iao_charge": 0.77, "iao_charge_in_the_clean_stack": 1.06}], "distances_across_the_defect_angstrom": {"C120–C111": 1.57, "C111–C140": 1.57, "C111–C123": 1.59, "C120–C140": 2.7, "C123–C140": 2.72, "C120–C123": 2.72}, "new_bonds_angstrom": {"C111–C120": 1.57, "C111–C123": 1.59, "C111–C140": 1.57}, "broken_bonds_angstrom": {"Si89–C111": 3.53, "Si109–C111": 3.57, "C111–Si122": 3.42}, "largest_move_of_a_host_atom_angstrom": {"within 5 Å": 2.39, "beyond": 0.26}, "hirshfeld_spins": {"C111": 0.49, "Si109": 0.32, "Si89": 0.14, "Si122": 0.11}, "hyperfine_couplings_MHz": [{"atom": "Si109", "isotope": "Si-29", "isotropic": -207.9, "principal_values": [-256.5, -184.0, -183.3]}, {"atom": "C111", "isotope": "C-13", "isotropic": 62.2, "principal_values": [29.8, 30.0, 126.9]}, {"atom": "Si89", "isotope": "Si-29", "isotropic": -84.3, "principal_values": [-100.4, -77.0, -75.6]}, {"atom": "C123", "isotope": "C-13", "isotropic": -12.0, "principal_values": [-13.3, -12.2, -10.6]}], "localised_orbitals": [{"eV": 1.22, "spin": "up", "filling": 1.0, "share_on_the_near_atoms": 0.78, "largest_shares": {"C111": 0.36, "C120": 0.07, "C140": 0.07, "C123": 0.06}}, {"eV": 1.68, "spin": "up", "filling": 1.0, "share_on_the_near_atoms": 0.56, "largest_shares": {"Si109": 0.27, "Si89": 0.13, "Si122": 0.1, "C130": 0.05}}, {"eV": 3.03, "spin": "down", "filling": 0.0, "share_on_the_near_atoms": 0.53, "largest_shares": {"Si109": 0.21, "Si89": 0.1, "Si122": 0.08, "C111": 0.05}}, {"eV": 3.26, "spin": "down", "filling": 0.0, "share_on_the_near_atoms": 0.71, "largest_shares": {"C111": 0.28, "Si109": 0.04}}], "included_correction_for_periodic_images_eV": 0.0, "near_atoms_angstrom": {"C111": [-0.4, 0.15, 0.23], "C120": [-1.42, -0.54, -0.75], "C123": [-0.09, 1.7, 0.07], "C140": [-0.11, -0.55, 1.6], "Si153": [1.51, -0.04, 2.46], "Si105": [1.45, 2.42, -0.95], "Si139": [-0.05, -2.47, 1.66], "Si95": [-1.46, 0.02, -2.6], "Si122": [2.97, -0.1, -0.31], "Si118": [-1.53, -2.48, -0.86], "Si114": [-1.57, 2.49, -0.88], "Si126": [-3.09, 0.01, -0.01], "Si89": [1.67, 0.01, -2.63], "Si158": [-1.59, 0.03, 2.69], "Si137": [-0.04, 2.53, 1.85], "Si109": [1.59, -2.59, -0.93], "C147": [2.99, -0.71, 1.53], "C79": [0.08, -0.64, -3.47], "C124": [3.04, 1.82, -0.21], "C98": [0.0, -3.15, -1.77], "C130": [1.5, -3.18, 0.84], "C90": [1.53, 1.89, -2.74], "C112": [4.61, -0.69, -1.02], "C80": [3.12, -0.67, -3.62], "C101": [3.11, -3.22, -1.83]}}, "change of HSE06's formation energy in a cell of twice the area, eV": 0.02, "higher_forms_without_the_electronic_search": {"HSE06": [{"eV_higher": 0.13, "net_spin_moment_mu_B": 2, "new_bonds_angstrom": {"Si89–C123": 1.93, "Si109–C123": 1.91, "C111–C120": 1.57, "C111–C123": 1.57, "C111–C140": 1.59, "Si122–C123": 1.92}, "broken_bonds_angstrom": {"Si89–C111": 3.04, "Si105–C123": 3.18, "Si109–C111": 2.72, "C111–Si122": 3.02, "Si114–C123": 4.22, "C123–Si137": 4.53}}], "r²SCAN": [{"eV_higher": 0.1, "net_spin_moment_mu_B": 2, "new_bonds_angstrom": {"Si89–C123": 1.94, "Si109–C123": 1.9, "C111–C120": 1.58, "C111–C123": 1.58, "C111–C140": 1.6, "Si122–C123": 1.92}, "broken_bonds_angstrom": {"Si89–C111": 3.04, "Si105–C123": 3.18, "Si109–C111": 2.73, "C111–Si122": 3.02, "Si114–C123": 4.22, "C123–Si137": 4.57}}, {"eV_higher": 0.23, "net_spin_moment_mu_B": 2}, {"eV_higher": 0.34, "net_spin_moment_mu_B": 2, "new_bonds_angstrom": {"Si89–C140": 1.92, "Si109–C140": 1.94, "C111–C120": 1.58, "C111–C123": 1.59, "C111–C140": 1.59, "Si122–C140": 1.93, "Si139–Si153": 2.59}, "broken_bonds_angstrom": {"Si89–C111": 2.75, "Si109–C111": 3.06, "C111–Si122": 3.04, "Si139–C140": 3.54, "C140–Si153": 3.47, "C140–Si158": 4.84}}, {"eV_higher": 0.48, "net_spin_moment_mu_B": 0, "new_bonds_angstrom": {"C111–C120": 1.57, "C111–C123": 1.62, "C111–C140": 1.57}, "broken_bonds_angstrom": {"Si89–C111": 3.52, "Si109–C111": 3.46, "C111–Si122": 3.43}}, {"eV_higher": 0.52, "net_spin_moment_mu_B": 4}, {"eV_higher": 1.27, "net_spin_moment_mu_B": 0}]}}, {"charge": "−1", "formation_energy_eV": {"HSE06": 9.42, "HISS": 9.91, "r²SCAN": 8.5}, "in_HSE06": {"net_spin_moment_mu_B": 3, "atoms": [{"atom": "C120", "bonds_angstrom": {"Si126": 1.832, "Si95": 1.832, "Si118": 1.837}, "bond_angles_degrees": [113.4, 113.5, 114.7], "iao_charge": -0.91, "iao_charge_in_the_clean_stack": -1.05}, {"atom": "C111", "bonds_angstrom": {"Si122": 1.826, "Si89": 1.83, "Si109": 1.833}, "bond_angles_degrees": [112.8, 113.5, 115.0], "iao_charge": -0.92, "iao_charge_in_the_clean_stack": -1.05}, {"atom": "C123", "bonds_angstrom": {"Si105": 1.84, "Si114": 1.848, "Si137": 1.87}, "bond_angles_degrees": [111.4, 115.1, 117.5], "iao_charge": -0.9, "iao_charge_in_the_clean_stack": -1.05}, {"atom": "C140", "bonds_angstrom": {"Si139": 1.822, "Si153": 1.826, "Si158": 1.843}, "bond_angles_degrees": [114.9, 117.0, 117.7], "iao_charge": -0.96, "iao_charge_in_the_clean_stack": -1.11}], "distances_across_the_defect_angstrom": {"C120–C111": 3.32, "C120–C123": 3.39, "C111–C123": 3.4, "C123–C140": 3.44, "C120–C140": 3.45, "C111–C140": 3.48}, "largest_move_of_a_host_atom_angstrom": {"within 5 Å": 0.25, "beyond": 0.08}, "hirshfeld_spins": {"C123": 0.52, "C120": 0.49, "C140": 0.49, "C111": 0.48}, "hyperfine_couplings_MHz": [{"atom": "C120", "isotope": "C-13", "isotropic": 45.9, "principal_values": [27.9, 28.1, 81.8]}, {"atom": "C111", "isotope": "C-13", "isotropic": 45.9, "principal_values": [28.3, 28.5, 81.0]}, {"atom": "C123", "isotope": "C-13", "isotropic": 43.8, "principal_values": [25.2, 25.4, 80.9]}, {"atom": "C140", "isotope": "C-13", "isotropic": 35.7, "principal_values": [18.1, 18.1, 70.9]}], "localised_orbitals": [{"eV": 0.14, "spin": "up", "filling": 1.0, "share_on_the_near_atoms": 0.43, "largest_shares": {"C140": 0.2, "C111": 0.08, "C159": 0.05, "C150": 0.04}}, {"eV": 0.45, "spin": "up", "filling": 1.0, "share_on_the_near_atoms": 0.61, "largest_shares": {"C123": 0.26, "C120": 0.13, "C111": 0.11}}, {"eV": 0.59, "spin": "up", "filling": 1.0, "share_on_the_near_atoms": 0.59, "largest_shares": {"C111": 0.19, "C120": 0.18, "C123": 0.11, "C119": 0.04}}, {"eV": 0.86, "spin": "down", "filling": 1.0, "share_on_the_near_atoms": 0.71, "largest_shares": {"C140": 0.17, "C111": 0.14, "C120": 0.13, "C123": 0.12}}, {"eV": 2.6, "spin": "down", "filling": 0.0, "share_on_the_near_atoms": 0.8, "largest_shares": {"C140": 0.39, "C111": 0.13, "C120": 0.08}}, {"eV": 2.85, "spin": "down", "filling": 0.0, "share_on_the_near_atoms": 0.75, "largest_shares": {"C111": 0.22, "C120": 0.22, "C123": 0.12, "C140": 0.04}}, {"eV": 2.94, "spin": "down", "filling": 0.0, "share_on_the_near_atoms": 0.75, "largest_shares": {"C123": 0.33, "C120": 0.15, "C111": 0.09}}], "included_correction_for_periodic_images_eV": 0.1, "near_atoms_angstrom": {"C120": [-1.66, -0.69, -1.0], "C111": [1.65, -0.71, -1.03], "C123": [0.0, 2.07, 0.02], "C140": [-0.01, -0.71, 2.03], "Si139": [-0.02, -2.51, 1.73], "Si153": [1.59, -0.04, 2.6], "Si126": [-3.05, 0.01, -0.04], "Si105": [1.51, 2.48, -0.97], "Si122": [3.07, -0.05, -0.08], "Si114": [-1.54, 2.5, -0.91], "Si95": [-1.53, -0.01, -2.69], "Si118": [-1.55, -2.52, -0.9], "Si109": [1.52, -2.53, -0.93], "Si89": [1.52, -0.01, -2.72], "Si158": [-1.54, 0.03, 2.72], "Si137": [0.0, 2.54, 1.83], "C147": [3.09, -0.7, 1.7]}}, "change of HSE06's formation energy in a cell of twice the area, eV": 0.0, "higher_forms_without_the_electronic_search": {"HSE06": [{"eV_higher": 0.13, "net_spin_moment_mu_B": 1}], "r²SCAN": [{"eV_higher": 0.12, "net_spin_moment_mu_B": 1}, {"eV_higher": 1.15, "net_spin_moment_mu_B": 1, "new_bonds_angstrom": {"Si89–Si122": 2.57, "Si109–Si122": 2.53, "C111–C120": 1.58, "C111–C123": 1.59, "C111–C140": 1.59}, "broken_bonds_angstrom": {"Si89–C111": 3.55, "Si109–C111": 3.52, "C111–Si122": 3.3}}, {"eV_higher": 1.56, "net_spin_moment_mu_B": 3, "new_bonds_angstrom": {"C111–C120": 1.58, "C111–C123": 1.59, "C111–C140": 1.58}, "broken_bonds_angstrom": {"Si89–C111": 3.48, "Si109–C111": 3.46, "C111–Si122": 3.43}}, {"eV_higher": 1.69, "net_spin_moment_mu_B": 3, "new_bonds_angstrom": {"C111–C120": 1.59, "C120–C123": 1.59, "C120–C140": 1.59}, "broken_bonds_angstrom": {"Si95–C120": 3.45, "Si118–C120": 3.46, "C120–Si126": 3.42}}, {"eV_higher": 1.86, "net_spin_moment_mu_B": 3, "new_bonds_angstrom": {"C111–C123": 1.58, "C120–C123": 1.58, "C123–C140": 1.59}, "broken_bonds_angstrom": {"Si105–C123": 3.39, "Si114–C123": 3.41, "C123–Si137": 3.57}}]}}, {"charge": "−2", "formation_energy_eV": {"HSE06": 11.7, "HISS": 12.65, "r²SCAN": 10.38}, "in_HSE06": {"net_spin_moment_mu_B": 2, "atoms": [{"atom": "C120", "bonds_angstrom": {"Si95": 1.82, "Si126": 1.832, "Si118": 1.835}, "bond_angles_degrees": [113.4, 114.5, 115.6], "iao_charge": -0.89, "iao_charge_in_the_clean_stack": -1.05}, {"atom": "C111", "bonds_angstrom": {"Si89": 1.792, "Si122": 1.807, "Si109": 1.814}, "bond_angles_degrees": [110.5, 112.9, 114.7], "iao_charge": -1.07, "iao_charge_in_the_clean_stack": -1.05}, {"atom": "C123", "bonds_angstrom": {"Si105": 1.834, "Si114": 1.84, "Si137": 1.871}, "bond_angles_degrees": [112.4, 115.4, 118.0], "iao_charge": -0.87, "iao_charge_in_the_clean_stack": -1.05}, {"atom": "C140", "bonds_angstrom": {"Si153": 1.773, "Si139": 1.774, "Si158": 1.784}, "bond_angles_degrees": [114.4, 117.3, 118.6], "iao_charge": -1.23, "iao_charge_in_the_clean_stack": -1.11}], "distances_across_the_defect_angstrom": {"C120–C111": 3.28, "C111–C123": 3.36, "C120–C123": 3.41, "C123–C140": 3.49, "C111–C140": 3.51, "C120–C140": 3.51}, "largest_move_of_a_host_atom_angstrom": {"within 5 Å": 0.3, "beyond": 0.16}, "hirshfeld_spins": {"C123": 0.55, "C120": 0.5, "C111": 0.23}, "hyperfine_couplings_MHz": [{"atom": "C123", "isotope": "C-13", "isotropic": 62.7, "principal_values": [32.4, 33.2, 122.6]}, {"atom": "C120", "isotope": "C-13", "isotropic": 66.2, "principal_values": [38.4, 38.9, 121.2]}, {"atom": "C111", "isotope": "C-13", "isotropic": 49.4, "principal_values": [36.4, 37.0, 74.6]}, {"atom": "Si114", "isotope": "Si-29", "isotropic": 16.2, "principal_values": [15.3, 16.3, 17.1]}], "localised_orbitals": [{"eV": 1.01, "spin": "down", "filling": 1.0, "share_on_the_near_atoms": 0.71, "largest_shares": {"C140": 0.29, "C111": 0.13, "C120": 0.07, "C123": 0.07}}, {"eV": 1.37, "spin": "up", "filling": 1.0, "share_on_the_near_atoms": 0.7, "largest_shares": {"C111": 0.33, "C120": 0.09, "C140": 0.09, "C123": 0.08}}, {"eV": 1.65, "spin": "up", "filling": 1.0, "share_on_the_near_atoms": 0.81, "largest_shares": {"C140": 0.49, "C111": 0.13}}, {"eV": 2.05, "spin": "down", "filling": 1.0, "share_on_the_near_atoms": 0.79, "largest_shares": {"C140": 0.31, "C111": 0.24, "C120": 0.05}}, {"eV": 3.15, "spin": "down", "filling": 0.0, "share_on_the_near_atoms": 0.75, "largest_shares": {"C120": 0.29, "C111": 0.19, "C123": 0.09}}, {"eV": 3.45, "spin": "down", "filling": 0.0, "share_on_the_near_atoms": 0.74, "largest_shares": {"C123": 0.39, "C120": 0.16}}], "included_correction_for_periodic_images_eV": 0.37, "near_atoms_angstrom": {"C111": [1.61, -0.68, -1.03], "C120": [-1.67, -0.69, -1.02], "C123": [0.0, 2.1, 0.0], "C140": [-0.01, -0.7, 2.08], "Si139": [-0.03, -2.45, 1.77], "Si122": [3.02, -0.06, -0.1], "Si153": [1.55, -0.06, 2.61], "Si126": [-3.04, 0.01, -0.03], "Si109": [1.51, -2.48, -0.93], "Si105": [1.51, 2.48, -0.98], "Si114": [-1.54, 2.51, -0.91], "Si118": [-1.54, -2.52, -0.9], "Si95": [-1.52, -0.01, -2.7], "Si89": [1.53, -0.02, -2.7], "Si137": [0.0, 2.52, 1.82], "Si158": [-1.5, 0.02, 2.74], "C147": [3.08, -0.71, 1.69]}}, "change of HSE06's formation energy in a cell of twice the area, eV": 0.04, "higher_forms_without_the_electronic_search": {"r²SCAN": [{"eV_higher": 0.65, "net_spin_moment_mu_B": 0}, {"eV_higher": 1.74, "net_spin_moment_mu_B": 0, "new_bonds_angstrom": {"Si105–C111": 2.07}, "broken_bonds_angstrom": {"Si105–C107": 2.94}}]}}, {"charge": "−3", "formation_energy_eV": {"HSE06": 14.59, "HISS": 15.97, "r²SCAN": 12.91}, "in_HSE06": {"net_spin_moment_mu_B": 1, "atoms": [{"atom": "C120", "bonds_angstrom": {"Si95": 1.774, "Si126": 1.779, "Si118": 1.793}, "bond_angles_degrees": [112.0, 113.4, 113.4], "iao_charge": -1.17, "iao_charge_in_the_clean_stack": -1.05}, {"atom": "C111", "bonds_angstrom": {"Si89": 1.772, "Si122": 1.773, "Si109": 1.791}, "bond_angles_degrees": [111.1, 113.5, 113.8], "iao_charge": -1.17, "iao_charge_in_the_clean_stack": -1.05}, {"atom": "C123", "bonds_angstrom": {"Si105": 1.834, "Si114": 1.84, "Si137": 1.863}, "bond_angles_degrees": [112.8, 116.0, 118.4], "iao_charge": -0.84, "iao_charge_in_the_clean_stack": -1.05}, {"atom": "C140", "bonds_angstrom": {"Si153": 1.764, "Si139": 1.774, "Si158": 1.78}, "bond_angles_degrees": [115.0, 117.2, 119.9], "iao_charge": -1.22, "iao_charge_in_the_clean_stack": -1.11}], "distances_across_the_defect_angstrom": {"C120–C111": 3.27, "C120–C123": 3.37, "C111–C123": 3.39, "C120–C140": 3.49, "C123–C140": 3.52, "C111–C140": 3.52}, "largest_move_of_a_host_atom_angstrom": {"within 5 Å": 0.32, "beyond": 0.16}, "hirshfeld_spins": {"C123": 0.57}, "hyperfine_couplings_MHz": [{"atom": "C123", "isotope": "C-13", "isotropic": 123.6, "principal_values": [60.4, 60.6, 249.7]}, {"atom": "Si105", "isotope": "Si-29", "isotropic": 34.3, "principal_values": [33.0, 33.7, 36.3]}, {"atom": "Si114", "isotope": "Si-29", "isotropic": 33.9, "principal_values": [32.7, 33.2, 35.8]}, {"atom": "Si137", "isotope": "Si-29", "isotropic": 29.1, "principal_values": [28.1, 28.4, 31.0]}], "localised_orbitals": [{"eV": 2.25, "spin": "up", "filling": 1.0, "share_on_the_near_atoms": 0.8, "largest_shares": {"C140": 0.33, "C111": 0.16, "C120": 0.13}}, {"eV": 2.32, "spin": "down", "filling": 1.0, "share_on_the_near_atoms": 0.8, "largest_shares": {"C140": 0.39, "C111": 0.13, "C120": 0.1}}, {"eV": 2.61, "spin": "up", "filling": 1.0, "share_on_the_near_atoms": 0.74, "largest_shares": {"C120": 0.31, "C111": 0.27}}, {"eV": 2.72, "spin": "down", "filling": 1.0, "share_on_the_near_atoms": 0.74, "largest_shares": {"C120": 0.3, "C111": 0.27}}, {"eV": 3.9, "spin": "down", "filling": 0.0, "share_on_the_near_atoms": 0.74, "largest_shares": {"C123": 0.5}}], "included_correction_for_periodic_images_eV": 0.83, "near_atoms_angstrom": {"C120": [-1.64, -0.66, -0.99], "C111": [1.63, -0.67, -1.02], "C123": [0.0, 2.12, 0.0], "C140": [0.0, -0.7, 2.1], "Si139": [-0.02, -2.44, 1.76], "Si126": [-3.02, -0.02, -0.07], "Si118": [-1.55, -2.45, -0.9], "Si122": [3.03, -0.07, -0.12], "Si109": [1.52, -2.46, -0.93], "Si153": [1.56, -0.06, 2.6], "Si95": [-1.54, -0.03, -2.64], "Si105": [1.51, 2.48, -0.97], "Si114": [-1.55, 2.5, -0.92], "Si89": [1.53, -0.03, -2.67], "Si137": [0.0, 2.53, 1.82], "Si158": [-1.5, 0.02, 2.73], "C147": [3.09, -0.71, 1.69]}}, "change of HSE06's formation energy in a cell of twice the area, eV": 0.06}, {"charge": "−4", "formation_energy_eV": {"HSE06": 18.11, "HISS": 20.0, "r²SCAN": 16.04}, "in_HSE06": {"net_spin_moment_mu_B": 0, "atoms": [{"atom": "C120", "bonds_angstrom": {"Si95": 1.766, "Si126": 1.775, "Si118": 1.778}, "bond_angles_degrees": [113.0, 113.2, 114.7], "iao_charge": -1.18, "iao_charge_in_the_clean_stack": -1.05}, {"atom": "C111", "bonds_angstrom": {"Si89": 1.764, "Si122": 1.769, "Si109": 1.776}, "bond_angles_degrees": [112.3, 113.1, 115.2], "iao_charge": -1.18, "iao_charge_in_the_clean_stack": -1.05}, {"atom": "C123", "bonds_angstrom": {"Si105": 1.774, "Si114": 1.78, "Si137": 1.799}, "bond_angles_degrees": [111.6, 114.1, 116.9], "iao_charge": -1.2, "iao_charge_in_the_clean_stack": -1.05}, {"atom": "C140", "bonds_angstrom": {"Si153": 1.759, "Si139": 1.765, "Si158": 1.774}, "bond_angles_degrees": [116.0, 118.3, 119.6], "iao_charge": -1.22, "iao_charge_in_the_clean_stack": -1.11}], "distances_across_the_defect_angstrom": {"C120–C111": 3.29, "C120–C123": 3.36, "C111–C123": 3.37, "C123–C140": 3.5, "C120–C140": 3.52, "C111–C140": 3.56}, "largest_move_of_a_host_atom_angstrom": {"within 5 Å": 0.34, "beyond": 0.17}, "localised_orbitals": [{"eV": 1.73, "spin": "both", "filling": 1.0, "share_on_the_near_atoms": 0.66, "largest_shares": {"C140": 0.18, "C111": 0.12, "C120": 0.12, "C123": 0.1}}, {"eV": 2.76, "spin": "both", "filling": 1.0, "share_on_the_near_atoms": 0.81, "largest_shares": {"C140": 0.42, "C111": 0.1, "C120": 0.08}}, {"eV": 3.15, "spin": "both", "filling": 1.0, "share_on_the_near_atoms": 0.75, "largest_shares": {"C111": 0.25, "C120": 0.23, "C123": 0.1}}, {"eV": 3.27, "spin": "both", "filling": 1.0, "share_on_the_near_atoms": 0.74, "largest_shares": {"C123": 0.35, "C120": 0.14, "C111": 0.09}}], "included_correction_for_periodic_images_eV": 1.49, "near_atoms_angstrom": {"C120": [-1.65, -0.69, -1.0], "C123": [0.01, 2.06, 0.0], "C111": [1.64, -0.7, -1.03], "C140": [-0.01, -0.72, 2.12], "Si126": [-3.01, -0.01, -0.07], "Si139": [-0.02, -2.45, 1.76], "Si153": [1.55, -0.05, 2.59], "Si105": [1.46, 2.47, -0.94], "Si122": [3.02, -0.07, -0.12], "Si114": [-1.48, 2.49, -0.88], "Si95": [-1.53, -0.03, -2.63], "Si118": [-1.55, -2.46, -0.9], "Si109": [1.52, -2.47, -0.93], "Si137": [0.0, 2.52, 1.74], "Si89": [1.53, -0.03, -2.66], "Si158": [-1.5, 0.03, 2.71], "C147": [3.08, -0.71, 1.69]}}, "change of HSE06's formation energy in a cell of twice the area, eV": 0.0}], "to_add_to_HSE06's_formation_energies_eV": {"with Si from 4H-SiC that is in equilibrium with the element C": -0.55}, "charges_tried_and_not_held": {"r²SCAN": {"+4": "a hole lay in the stack's own filled states, wholly or in part"}}, "agreement_of_the_functionals": {"formation_energies_of_one_sign": "7 of 7"}, "run_times": ["r²SCAN relaxation in our DFT code (265 atoms): 40 s on 16 vCPUs (AMD EPYC).", "search of the defect's forms with the learned potential PET-MAD, 2 runs (264 atoms): 575 to 613 s each on 16 vCPUs (Intel Xeon).", "r²SCAN single point with a search for lower states in our DFT code (265 atoms): 95 s on 16 vCPUs (AMD EPYC).", "r²SCAN rough single points on the proposed forms in our DFT code, 5 runs (264 atoms): 29 to 123 s each on 16 vCPUs (Intel Xeon 6975P-C).", "r²SCAN relaxation in our DFT code, 38 runs (264 atoms): 10 to 17 s each on one H100.", "relaxations with a learned potential, and not DFT, 14 runs (264 atoms): 7 to 14 s each on one shared H100.", "r²SCAN single point with a search for lower states in our DFT code, 7 runs (264 atoms): 11 to 23 s each on one H100.", "HSE06 relaxation in our DFT code (265 atoms): 244 s on 16 vCPUs (AMD EPYC).", "HSE06 single point with a search for lower states in our DFT code (265 atoms): 29 s on one H200.", "HSE06 relaxation in our DFT code, 17 runs (264 to 530 atoms): 14 to 57 s each on one H100.", "HSE06 single point with a search for lower states in our DFT code, 19 runs (264 atoms): 29 to 95 s each on one H100.", "HISS single point with a search for lower states in our DFT code, 8 runs (264 to 265 atoms): 43 to 92 s each on one H100.", "TASK single point with a search for lower states in our DFT code, 7 runs (264 atoms): 11 to 24 s each on one H100.", "TASK single point with a search for lower states in our DFT code (265 atoms): 78 s on 16 vCPUs (AMD EPYC)."]}